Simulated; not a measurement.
{"formula": "In0.867Y0.133N", "space_group": "P6_3mc", "property": "random alloy", "of": {"alloy": "In1-xYxN", "x": 0.133}, "method": {"name": "r²SCAN on a special quasirandom cell of 120 atoms, at 0 K and without the entropy of mixing; the gap is HSE06's without spin–orbit coupling, self-consistent on one k-point, plus what a dense mesh adds in the end members, and with degenerate band edges averaged", "program": "The DFT code, and icet 4.0 for the arrangement", "known_error": "In our tests on 14 alloys of tetrahedral semiconductors, the gap (with spin–orbit coupling, where that was calculated) was on average 0.2 eV narrower than the measured one (mostly at low temperature)."}, "notes": ["The distances are means over each shared site's 4 nearest atoms."], "values": {"band_gap_eV": 1.17, "band_gap_with_spin_orbit_eV": 1.17, "gap_type": "direct", "valence_top_at": "Γ", "conduction_bottom_at": "Γ", "bowing_at_this_x_eV": null, "end_members_gaps_in_this_structure_eV": {"InN": 0.67}, "mixing_energy_meV_per_atom": 25.7, "interaction_parameter_eV_per_shared_site": 0.445, "formation_energy_eV_per_atom": -0.308, "density_g_per_cm3": 6.54, "volume_Å3_per_atom": 15.91, "volume_above_vegards_law_percent": 0.4, "mean_nearest_neighbour_distances_Å": {"In–N": 2.17, "Y–N": 2.24}}, "structure": {"cell": {"a": 3.584, "c": 5.72}, "sites": [[{"In": 0.867, "Y": 0.133}, "2b", "1/3", "2/3", 0], ["N", "2b", "1/3", "2/3", 0.3823]], "relaxed_in": "r²SCAN", "starting_structure": "one between the relaxed InN and YN, both begun in the structure of InN, which is a measured one from the Crystallography Open Database"}, "ground_state": {"method": "r²SCAN", "program": "dft", "energy_above_hull_meV_per_atom": 40}, "notes_on_the_results": {"notes": ["The bowing has no value, since the end members' structures differ too much. Taken as they stand, the gaps would give −1.82 eV.", "That figure is of the gap at Γ, which is 0.67 eV in InN and 2.82 in YN.", "In the form that it relaxes to, YN has a gap of 1.69 eV.", "YN relaxes far from this structure, into space group P6_3/mmc, and the mixing energy and Vegard's law are taken from that form.", "Among measured and predicted phases the hull is of InN (P6_3mc) and YN (Fm-3m), and lies 14 meV per atom below those end members.", "The structure is the supercell's average, in InN's symmetry, and the atoms lie up to 0.15 Å from its sites. A learned potential took the relaxation's first steps, and DFT finished it.", "The formation energy is relative to tetragonal In, hcp Y (ferromagnetic in r²SCAN, unlike the real metal; the moments lower that metal by about 40 meV per Y atom) and N₂ molecules."]}, "run_times": {"this_property": ["r²SCAN single point, 4 runs (4 atoms): from 3 s (600 k-points, light settings) to 9 s (240 k-points) on 4 vCPUs (AMD EPYC), summing to 21 s.", "r²SCAN relaxation (4 atoms, 847 k-points, 5 steps): 7 s on 4 vCPUs (AMD EPYC).", "r²SCAN relaxation (4 atoms, 4,332 k-points, 3 steps): 8 s on 16 vCPUs (AMD EPYC).", "r²SCAN single point with band energies, 2 runs (4 atoms, 847 k-points): 3 s (bands at 3 k-points) and 6 s (bands at 300 k-points) on 4 vCPUs (AMD EPYC).", "The learned potential PET-MAD, first guess at the structure, which DFT may not use (4 atoms): 14 s on 4 vCPUs (AMD EPYC).", "r²SCAN single point, 3 runs (4 atoms): from 7 s (180 k-points, spin-polarised) to 9 s (108 k-points, spin-polarised) on 4 vCPUs (AMD EPYC), summing to 24 s.", "r²SCAN relaxation, 5 runs (4 atoms): from 5 s (100 k-points, 2 steps) to 10 s (75 k-points, 11 steps) on 4 vCPUs (AMD EPYC), summing to 37 s.", "r²SCAN relaxation (120 atoms, 2×2×2 k-mesh, 4 steps): 1.8 min on 16 vCPUs (AMD EPYC).", "r²SCAN single point with band energies, 5 runs (4 atoms): from 4 s (180 k-points, bands at 8 k-points) to 7 s (180 k-points, bands at 89 k-points) on 4 vCPUs (AMD EPYC), summing to 24 s.", "r²SCAN single point with band energies (120 atoms, 1 k-point, bands at 1 k-point): 22 s on 16 vCPUs (AMD EPYC).", "The learned potential PET-MAD, relaxations of the shaken end members, with the choice of their supercell (120 atoms): 86 s on 4 vCPUs (AMD EPYC).", "HSE06 single point with band energies, 4 runs (4 atoms, bands at 2 k-points): from 9 s (30 k-points) to 15 s (320 k-points) on 16 vCPUs (AMD EPYC), summing to 47 s.", "icet and the learned potential PET-MAD, search for a special quasirandom structure, and its relaxation to start DFT from (120 atoms): 34 s on 4 vCPUs (Intel Xeon).", "r²SCAN+SOC single point with band energies, 2 runs (4 atoms, 30 k-points, bands at 2 k-points): 7 s each on 4 vCPUs (AMD EPYC).", "HSE06 single point with unfolded bands (120 atoms, 1 k-point, bands at 1 k-point): 19 min on 16 vCPUs (AMD EPYC).", "Together these used 6.2 vCPU-hours.", "Its runs, timed or not, include those on its pure end members."]}}